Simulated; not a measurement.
{"formula": "AgSe3", "space_group": "I4/mmm", "property": "optical response and colour of a metal", "method": {"name": "r²SCAN", "program": "dft", "known_error": "In our tests on 21 metals, its reflectance near 633 nm missed the measured one by 4 percentage points in the median, but by 19 to 28 in copper, TiN and AuAl₂, and in an earlier test by 38 in VN."}, "notes": ["The spectrum is that of independent particles, without local fields or spin–orbit coupling. The free electrons' damping isn't calculated, but taken as 0.1 eV. The transitions between bands are smeared by 0.1 eV, and their lifetimes, which would smooth peaks and dips, are left out.", "A reflectance is a flat surface's at normal incidence, and the colour is that of its mirror reflection in daylight. They and ε are means over polarisations. The film is free-standing and has that mean ε, and the sunlight is AM1.5G. The sphere is far smaller than the wavelength, and a value for a range is a mean over photon energy.", "r²SCAN puts the filled d bands of Ag too high, so any transitions from them begin too low, in a true metal by some tenths of an eV.", "The lowest plasmon is taken as the first energy at which ε₁ rises through zero with an ε₂ under 2, or under 5 if that zero is sharp. The strongest peak of energy loss can lie far higher."], "structure": {"cell": {"a": 5.512, "c": 5.589}, "sites": [["Ag", "2a", 0, 0, 0], ["Se", "2b", 0, 0, 0.5], ["Se", "4c", 0, 0.5, 0]], "relaxed_in": "r²SCAN", "starting_structure": "a calculated one from the Alexandria database"}, "values": {"unscreened_plasma_energy_of_free_electrons_eV": 7.88, "least_unscreened_plasma_energy_over_polarisations_eV": 7.7, "lowest_plasmon_eV": 3.68, "interband_onset_eV": null, "width_of_clear_window_above_plasmon_eV": 0.0, "reflectance_percent": {"450 nm": 88, "550 nm": 92, "633 nm": 93, "650 nm": 93}, "permittivity_at_633_nm": {"ε1": -23, "ε2": 4.2}, "interband_ε2": {"0.5 eV": 135, "0.75 eV": 67, "1 eV": 24, "1.25 eV": 12, "1.5 eV": 6.7, "2 eV": 3.2, "3 eV": 1.4, "5 eV": 5.4}, "plasmonic_quality_−ε1/ε2_at_633_nm": 5.4, "colour_CIELAB": {"L*": 97, "a*": -1, "b*": 3, "C*": 3}, "sunlight_absorbed_by_an_opaque_piece_percent": 9, "daylight_through_a_10_nm_film_percent": 42, "absorption_of_a_small_sphere_in_water_um2_per_um3": {"400 to 700 nm": 17, "700 to 1350 nm": 0.71}, "mean_interband_ε2_from_800_to_2500_nm": 43}, "ground_state": {"method": "r²SCAN", "program": "dft", "energy_above_hull_meV_per_atom": 102, "magnetic_order": "none"}, "notes_on_the_results": {"notes": ["The free electrons' plasma energy is 7.88 eV (8.0 across c and 7.7 along c). With the transitions between bands, the lowest plasmon lies at 3.68 eV, where the mean ε₁ rises through zero and ε₂, with the free electrons' part, is 1.5. By axis, the lowest plasmons are: 3.69 eV across c and 3.66 eV along c.", "Up to 8 eV, the mean ε₂ of the transitions between bands has local peaks of 8.8 at 4.5 eV and 4.4 at 7.1 eV. It is already over 1 at 0.3 eV, the lowest energy that is looked at, so no onset is given. It is over 1 at the plasmon, so no clear window, in which it would stay under 1, opens there.", "Between 0.5 and 5 eV, a small sphere of it in water absorbs with its most prominent peak at 3.31 eV, where its cross-section for each volume is 261 μm² per μm³ and ε is −3.5 + 1.3i for the polarisation that absorbs most. The sphere's plasmon needs ε₁ near −3.5 and a small ε₂.", "The remaining notes are on the crystal's structure and ground state.", "The crystal's structure is within 0.1 Å of space group Im-3m."]}, "run_times": {"this_property": ["r²SCAN single point with independent-particle optics (4 atoms, 9×9×9 k-mesh, 59 bands, k·p interpolation between the k-points): 46 s on 4 vCPUs (Intel Xeon)."]}}